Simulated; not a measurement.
{"title": "On fluorinated monoclinic HfO₂(-111), with 18.3 F per nm², CF₃COOH hands one CF₃COO to one Hf atom, and leaves with one of the surface's halogen atoms", "sort": "barrier of a ligand exchange", "process": "A model of a step in thermal atomic layer etching. Materials and reagents are varied systematically, so this pair needn't be a known or workable etch.", "equation": "F* + CF₃COOH → CF₃COO* + HF", "notation": "A star marks what is bound to the surface. Each gas is the one written molecule, though some would condense or form dimers, as those of Al and Ga do strongly.", "surface": "fluorinated monoclinic HfO₂(-111), with 18.3 F per nm². The reacting atom is one of the top Hf atoms, chosen for its bonds to F. It starts with 5 F and 3 O as neighbours, of which 1 F is terminal. Only paths that hand the ligand to that atom were searched.", "series": [{"series": "On fluorides and fluorinated surfaces, CF₃COOH hands one CF₃COO to a metal atom, and leaves with one of the surface's halogen atoms", "what_changes": "the surface", "here": "fluorinated monoclinic HfO₂(-111), with 18.3 F per nm²"}, {"series": "On fluorinated monoclinic HfO₂(-111), with 18.3 F per nm², HL hands one L to one Hf atom, and leaves with one of the surface's halogen atoms", "what_changes": "the ligand L", "here": "CF₃COO"}], "method": {"slab": "The slab was cut from the bulk crystal, with 3 trilayers, of which the lowest is held. Some of the top layer's O were each exchanged for two F, at places that were sought with the learned potential PET-MAD and ranked in r²SCAN+rVV10. That layer is an oxyfluoride, with about a quarter of the F below the surface. Its back has the same ending, which is held too. For this record DFT relaxed all but the 48 held atoms of the slab's 132 (Hf₃₆O₄₈F₄₈), in a periodic cell of 11.87 by 12.09 Å at 114° (1.31 nm²) that is 27.5 Å high.", "dft": "Plane-wave PAW DFT, with a cutoff of 570 eV (around which the plane waves fade out), the Γ point alone, Gaussian smearing of 0.02 eV and a dipole correction. Each gas is one molecule in a box, at the same cutoff. Structures were converged on r²SCAN+rVV10's own forces, to 0.03 eV/Å unless a doubt says otherwise, by our optimiser, in which a learned potential only chooses the next point. Each energy is then a single point with a search for lower electronic states, magnetic ones included. The values in HSE06-D3(BJ), rev-vdW-DF2, RPBE and ωB97M-V are such single points on r²SCAN+rVV10's structures, and not those methods' own minima or saddles. RPBE has no dispersion term, so can put a state that dispersion binds, as it does a large adsorbed molecule, far too high.", "search": "Paths were searched with the potential PET-MAD (PET-MAD-S 1.6, learned from r²SCAN without spin), with D3(BJ) added. From 30 choices of reacting atoms it relaxed 321 poses with the bonds half made, tried to climb from 45 of them to saddles, and drove the bonds from 20 other starts, and found 16 paths, repeats included. The choices were of these sorts: H goes to a terminal F of the same Hf atom; H goes to a terminal F that isn't bonded to that Hf atom; H goes to a bridging F of the same Hf atom; H goes to a bridging F that isn't bonded to that Hf atom. 3 of the lowest paths were then tried in DFT. The record gives one that runs downhill from the gas if there is one, and otherwise the lowest, preferring those without side reactions. A lower path, or another reaction altogether, may exist. Any barrier between the gas and the path's start wasn't searched for in DFT. Where a path's products lie above its saddle, it was ranked mostly by their energy in the potential.", "zero_point_terms": "They are harmonic, from the vibrations of 11 atoms at and around the reacting bonds, with all the others held.", "warnings": "The optimiser's points go through the program's interface for dynamics, which can warn of a trajectory's energy whenever the search jumps to an unrelated structure. A real change of electronic state at a given structure shows against its single point, and is then listed as a doubt."}, "known_errors": ["This sort missed our check against the temperatures at which chlorosilanes begin to exchange Cl for F on fluoride powders, which tests only an order. Over 14 cases, the path's highest point over the free reagent in r²SCAN+rVV10 put 16 of 22 like pairs (73%) in the measured order, where the mark was 75% and chance gives 50%. No other reagent or sort of surface was tested. Si(CH₃)₄, which doesn't react, lay above SiCl₄ on 5 of the 5 fluorides that have both values, where the mark was 5 of 6. No single step's measured barrier was found.", "A search with twice the effort and another seed led DFT to a highest saddle or a product over 0.1 eV lower in 8 of 28 repeated cases (by up to 1.19 eV), and to another sort of outcome in 3. On bare oxides alone, it found a lower one in 4 of 7. A finer k-mesh changed 14 cases' energies by 0.003 eV on average (0.4% of their mean size), and by at most 0.01.", "Molecules and crystals passed our check of the changes between like cases, against measured or tabulated enthalpies, which include the vibrations that these energies lack. r²SCAN+rVV10's mean errors, with their shares of the enthalpies' mean size, were 0.17 eV (5%) for 19 sublimations of halides, 0.10 eV (9%) for 13 gaseous dimers and adducts, 0.31 eV (33%) for 9 gas reactions that each exchange two to four F for Cl (half of it from InF₃ alone) and 0.33 eV (35%) for 4 reactions that form gaseous acetylacetonates. In the first two groups its values mostly lie above the enthalpies. On r²SCAN+rVV10's structures the four shares were 4, 8, 50 and 52% in HSE06-D3(BJ); 11, 10, 39 and 46% in rev-vdW-DF2; 43, 42, 41 and 53% in RPBE; 4, 5, 35 and 24% in ωB97M-V.", "Energies are electronic ones, extrapolated to no smearing, with no zero-point, thermal or entropy terms and no spin–orbit coupling. They hold for this slab and coverage, and the slab's size wasn't varied for this case.", "No deeper bound state was searched for in this case."], "reacting_bonds": {"site_and_mechanism": "H goes to a terminal F that isn't bonded to that Hf atom", "bonds_to_form": ["O140–Hf112", "H133–F127"], "bonds_to_break": ["H133–O134"]}, "outcome": "No saddle was found on this path, and the barrier is unknown. A rough scan of the bonds' lengths rose 0.33 eV above both the path's start and the products apart.", "values": [{"quantity": "barrier", "definition": "No saddle was found, in r²SCAN+rVV10. The other methods didn't test that.", "eV": null}, {"quantity": "adsorption energy", "definition": "The energy of the adsorbed complex less that of the reactants apart. It's negative where the gas binds, before it reacts. Only places near the reacting sites were searched.", "eV": {"r²SCAN+rVV10": -1.24, "HSE06-D3(BJ)": -1.17, "rev-vdW-DF2": -0.97, "RPBE": -0.01, "ωB97M-V": -1.21}, "agreement": "The slab's 4 methods with dispersion agree on the sign, and span 0.27 eV, or 22% of r²SCAN+rVV10's value.", "zero_point_term_to_add_eV": {"r²SCAN+rVV10": 0.05}}, {"quantity": "reaction energy", "definition": "The energy of the products apart less that of the reactants apart. It's negative where the step releases energy. The surface after was relaxed from this path's end, and may not be in its lowest form.", "eV": {"r²SCAN+rVV10": -0.37, "HSE06-D3(BJ)": -0.42, "rev-vdW-DF2": -0.21, "RPBE": 0.51, "ωB97M-V": -0.44}, "agreement": "The slab's 4 methods with dispersion agree on the sign, and span 0.23 eV, or 62% of r²SCAN+rVV10's value. RPBE, without dispersion, has the opposite sign to r²SCAN+rVV10.", "zero_point_term_to_add_eV": {"r²SCAN+rVV10": -0.07}}], "notes": ["Once the gas had left, the ligand moved to another atom, from Hf112 to Hf104 and Hf107.", "DFT also converged a saddle of a proposed path, at +0.03 eV from the reactants apart, which isn't on the path that is given."], "states": {"about": "All of these are r²SCAN+rVV10's, unless a key names another method. An atom's number is its place in the cell, and a bonded neighbour is any atom within about 1.3 times the sum of the covalent radii, which at a saddle can be a mere contact. Energies count from the surface before the step, with any arriving gas far away. Stiff vibrations are the harmonic ones above 1300 cm⁻¹, of the atoms around the reacting bonds alone. A slab's gap and edges are those of the whole thin slab at its k-points, surface states and underside included, so they aren't the material's own. Where a molecule has no bound empty level, its LUMO is a state of its box. The dipole is the whole cell's, and is positive where its positive end is on top.", "in_order": [{"state": "the surface before the step", "is": "a minimum", "bonded_neighbours_Å": {"Hf112": "F131 1.89, F102 2.18, F119 2.21, F122 2.32, F116 2.42, O109 2.02, O89 2.15, O86 2.17", "F127": "Hf107 1.89"}, "bader_charges_e": {"Hf112": 2.82, "F127": -0.67}, "gap_eV": {"r²SCAN+rVV10": 5.26, "HSE06-D3(BJ)": 6.45}, "band_edges_from_the_vacuum_eV": {"r²SCAN+rVV10": {"highest_filled": -9.73, "lowest_empty": -4.48}, "HSE06-D3(BJ)": {"highest_filled": -10.62, "lowest_empty": -4.17}}, "dipole_e_Å": 0.02}, {"state": "the arriving gas", "is": "a molecule of C₂HO₂F₃", "lengths_Å": {"H133–O134": 0.97}, "stiff_vibrations_per_cm": [1405, 1850, 3724], "bonded_neighbours_Å": {"H133": "O134 0.97", "O134": "H133 0.97, C135 1.34", "O140": "C135 1.19"}, "bader_charges_e": {"H133": 0.61, "O134": -1.14, "O140": -1.18}, "homo_lumo_gap_eV": {"r²SCAN+rVV10": 5.75, "HSE06-D3(BJ)": 7.22}}, {"state": "the adsorbed complex", "is": "a minimum off the path, the lowest that was found with the gas whole, which may lie at another site", "energy_eV": -1.24, "lengths_Å": {"H133–O134": 1.01, "O140–Hf104": 2.24, "H133–F130": 1.54}, "stiff_vibrations_per_cm": [1307, 1506, 1731, 3018], "bonded_neighbours_Å": {"Hf104": "O109 1.96, O83 2.06, O140 2.24, O91 2.29, F125 2.05, F117 2.07, F94 2.12, F101 2.39", "F130": "Hf113 1.96", "H133": "O134 1.01", "O134": "H133 1.01, C135 1.28", "O140": "C135 1.23, Hf104 2.24"}, "bader_charges_e": {"Hf104": 2.81, "F130": -0.72, "H133": 0.69, "O134": -1.19, "O140": -1.26, "sum over the atoms from the gas": 0.05}, "gap_eV": {"r²SCAN+rVV10": 5.21, "HSE06-D3(BJ)": 6.41}, "dipole_e_Å": 0.19, "other_bonds_since_the_reactants": "Hf104–O140 formed, and Hf107–F124 parted"}, {"state": "the path's start", "is": "a minimum", "energy_eV": -1.14, "lengths_Å": {"O140–Hf112": 4.12, "H133–F127": 1.67, "H133–O134": 0.99}, "other_bonds_since_the_reactants": "Hf104–O140 formed, and Hf107–F124 parted"}, {"state": "the path's end", "is": "no minimum, but the point to which the atoms were dragged", "energy_eV": -0.04, "lengths_Å": {"O140–Hf112": 2.4, "H133–F127": 1.11, "H133–O134": 1.31}, "other_bonds_since_the_reactants": "Hf104–O140 formed, and Hf107–F124 parted"}, {"state": "the surface after the step", "is": "a minimum", "lengths_Å": {"O140–Hf112": 4.13}, "stiff_vibrations_per_cm": [1502, 1635], "bonded_neighbours_Å": {"Hf112": "F131 1.88, F102 2.15, F119 2.19, F122 2.32, F116 2.34, O109 2.01, O86 2.19, O89 2.21", "O134": "C135 1.24, Hf104 2.21", "O140": "C135 1.26, Hf107 2.09"}, "bader_charges_e": {"Hf112": 2.82, "O134": -1.24, "O140": -1.24}, "gap_eV": {"r²SCAN+rVV10": 5.07, "HSE06-D3(BJ)": 6.3}, "band_edges_from_the_vacuum_eV": {"r²SCAN+rVV10": {"highest_filled": -9.68, "lowest_empty": -4.62}, "HSE06-D3(BJ)": {"highest_filled": -10.6, "lowest_empty": -4.3}}, "dipole_e_Å": -0.03, "other_bonds_since_the_reactants": "Hf104–O134 and Hf107–O140 formed, and Hf107–F124 parted"}, {"state": "the leaving gas", "is": "a molecule of HF", "lengths_Å": {"H133–F127": 0.92}, "stiff_vibrations_per_cm": [4093], "bonded_neighbours_Å": {"F127": "H133 0.92", "H133": "F127 0.92"}, "bader_charges_e": {"F127": -0.72, "H133": 0.72}, "homo_lumo_gap_eV": {"r²SCAN+rVV10": 9.74, "HSE06-D3(BJ)": 10.74}}]}, "structures": {"about": "Positions in Å of the reacting groups and the atoms that hold them, with the vacuum along +z. The minima and saddles are r²SCAN+rVV10's. The slab is periodic in its plane, so two bonded atoms may be printed a cell apart.", "the path's start": "Hf104 10.12 -0.40 14.71; Hf107 7.65 1.92 14.57; Hf112 10.48 3.34 15.05; F127 7.15 1.08 16.23; H133 7.15 -0.02 17.49; O134 7.65 -0.51 18.20; C135 8.89 -0.58 17.89; C136 9.75 -1.16 19.04; F137 9.23 -2.29 19.48; F138 9.76 -0.26 20.04; F139 11.00 -1.36 18.64; O140 9.40 -0.21 16.84", "the surface after the step": "Hf104 -1.78 -0.38 14.74; Hf107 -4.21 1.96 14.53; Hf112 -1.38 3.36 15.04; O134 -2.69 -0.17 16.74; C135 -3.76 0.35 17.10; C136 -4.24 0.07 18.55; F137 -4.82 -1.13 18.55; F138 -5.10 0.99 18.95; F139 -3.20 0.05 19.38; O140 -4.52 1.05 16.38"}, "run_times": ["search for a molecule's low forms with the learned potential OrbMol-v2, 2 runs (2 to 8 atoms): 16 to 22 s each on 8 vCPUs (AMD EPYC).", "search for the step's paths with the learned potential PET-MAD and D3(BJ) (140 atoms): 8,747 s on 16 vCPUs (AMD EPYC).", "r²SCAN+rVV10 relaxation, with the learned potential PET-MAD choosing the steps, 10 runs (132 to 140 atoms): 49 to 517 s each on 16 vCPUs (AMD EPYC, Intel Xeon, Intel Xeon Platinum 8259CL).", "r²SCAN+rVV10 single point, with a search for lower electronic states, 12 runs (132 to 140 atoms): 105 to 296 s each on 16 vCPUs (AMD EPYC, Intel Xeon, Intel Xeon 6975P-C).", "r²SCAN+rVV10 relaxation of a molecule in the DFT code, with the learned potential PET-MAD choosing the steps, 3 runs (2 to 8 atoms): 13 to 24 s each on 8 vCPUs (AMD EPYC).", "r²SCAN+rVV10 single point of a molecule in the DFT code, with a search for lower electronic states, 5 runs (2 to 8 atoms): 14 to 38 s each on 8 vCPUs (AMD EPYC).", "r²SCAN+rVV10 search for saddles and their ends in the DFT code, with the learned potential PET-MAD choosing the steps (140 atoms): 2,454 s on 16 vCPUs (AMD EPYC).", "rev-vdW-DF2 single point of a molecule in the DFT code, with a search for lower electronic states, 4 runs (2 to 8 atoms): 14 to 27 s each on 8 vCPUs (AMD EPYC, Intel Xeon).", "RPBE single point of a molecule in the DFT code, with a search for lower electronic states, 4 runs (2 to 8 atoms): 8 to 14 s each on 8 vCPUs (AMD EPYC).", "HSE06-D3(BJ) single point of a molecule in the DFT code, with a search for lower electronic states, 3 runs (2 to 8 atoms): 13 to 32 s each on 8 vCPUs (AMD EPYC, Intel Xeon).", "ωB97M-V single point of a molecule in the DFT code, with a search for lower electronic states, 3 runs (2 to 8 atoms): 36 to 66 s each on 8 vCPUs (AMD EPYC).", "rev-vdW-DF2 single point, with a search for lower electronic states, 3 runs (132 to 138 atoms): 56 to 268 s each on 16 vCPUs (AMD EPYC, Intel Xeon).", "RPBE single point, with a search for lower electronic states, 3 runs (132 to 138 atoms): 46 to 107 s each on 16 vCPUs (AMD EPYC, Intel Xeon).", "HSE06-D3(BJ) single point, with a search for lower electronic states, 2 runs (132 atoms): 24 to 28 s each on one H200.", "ωB97M-V single point, with a search for lower electronic states, 2 runs (132 atoms): 51 to 54 s each on one H200.", "rev-vdW-DF2 single points on 2 structures in the DFT code, with a search for lower electronic states (140 atoms): 219 s on 16 vCPUs (AMD EPYC).", "RPBE single points on 2 structures in the DFT code, with a search for lower electronic states (140 atoms): 211 s on 16 vCPUs (Intel Xeon 6975P-C).", "HSE06-D3(BJ) single points on 2 structures in the DFT code, with a search for lower electronic states (140 atoms): 55 s on one H100.", "ωB97M-V single points on 2 structures in the DFT code, with a search for lower electronic states (140 atoms): 135 s on one H100.", "r²SCAN+rVV10 force constants by finite differences in the DFT code, 3 runs (132 to 140 atoms): 259 to 2,620 s each on 16 vCPUs (AMD EPYC, Intel Xeon).", "r²SCAN+rVV10 force constants by finite differences in the DFT code, 2 runs (2 to 8 atoms): 41 to 210 s each on 8 vCPUs (AMD EPYC).", "search for low forms with the learned potential PET-MAD and D3(BJ) (138 atoms): 1,685 s on 16 vCPUs (Intel Xeon).", "HSE06-D3(BJ) single point, with a search for lower electronic states (138 atoms): 27 s on one H100.", "ωB97M-V single point, with a search for lower electronic states (138 atoms): 66 s on one H100.", "r²SCAN+rVV10 relaxation of a molecule in the DFT code, with the learned potential OrbMol-v2 choosing the steps, 2 runs (2 to 8 atoms): 12 to 20 s each on 16 vCPUs (AMD EPYC).", "HSE06-D3(BJ) single point of a molecule in the DFT code, with a search for lower electronic states (8 atoms): 15 s on one H200.", "ωB97M-V single point of a molecule in the DFT code, with a search for lower electronic states (8 atoms): 19 s on one H200."]}